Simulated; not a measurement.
{"formula": "BaCoF4", "space_group": "I4/mcm", "property": "relaxed structure and formation energy", "method": {"name": "r²SCAN+U (U = 2.3 eV on Co)", "program": "dft", "known_error": "On oxides and halides with a U in our tests, it missed measured formation enthalpies by 0.03 eV per atom and volumes by 1% on average. Its competing phases and elements may have used any of our builds. Put on one zero, their energies agreed within 0.13 meV per atom in nine of ten, but about one magnetic run in fifty ended in another state."}, "notes": ["A learned potential took the relaxation's first steps, and DFT finished it. No distortion of lower symmetry was looked for, except any that an order of spins or orbitals brings, so the crystal may be unstable against one.", "The hull is built from a list of measured and predicted phases of these elements, in the same method. Most of those were relaxed by a learned potential and then loosely by DFT, which in a few left the potential's cell as it was.", "The energies of the metals with a U, and of O₂, F₂ and Cl₂, each have a shift that is fitted to measured formation enthalpies.", "In our tests on fluorides of Cr and Co, the method favoured the metal's higher valence by about 0.2 eV per metal atom, which bears on the energy above the hull.", "The formation energy is relative to bcc Ba, Co's fitted energy and F₂'s fitted energy.", "In our tests on five chlorides and bromides, the gap in r²SCAN with a U was up to 1.5 eV too narrow. We have tested no fluoride, whose gap may be several eV too narrow.", "r²SCAN+U can choose the wrong magnetic order, or give one to a crystal that really has none."], "caution": "Some of these results are doubtful; see the notes after them.", "values": {"formation_energy_eV_per_atom": -3.184, "energy_above_hull_meV_per_atom": 111, "band_gap_eV": 3.77, "gap_is_direct": true, "least_direct_gap_eV": 3.77, "density_g_per_cm3": 4.52, "volume_Å3_per_atom": 16.67, "magnetic_order": "ferromagnetic", "kind_of_order_is_decided_in_this_method": false, "net_moment_μB_per_formula_unit": 3.0, "dimensions_of_bonding": 3, "is_polar": false, "nearest_neighbours_Å": {"Co–F": 1.95, "Ba–F": 2.66}, "neighbours": {"Ba": "8 F at 2.66 Å [BaF₈ square antiprism]", "Co": "4 F at 1.95 Å [CoF₄ square]", "F": "1 Co at 1.95 Å and 2 Ba at 2.66 Å"}, "lowest_mixture_of_other_formulas": [{"formula": "Ba2Co3F10", "space_group": "C2/m", "share_of_atoms": 0.833, "formation_energy_eV_per_atom": -3.114, "structure_is_from": "Alexandria"}, {"formula": "BaF2", "space_group": "Fm-3m", "share_of_atoms": 0.167, "formation_energy_eV_per_atom": -4.197, "structure_is_from": "the Materials Project"}], "energy_above_that_mixture_meV_per_atom": 111}, "measured": ["Measured on BaCoF4 (Cmc21): density 4.98 g/cm³ (single crystal).", "Measured on BaCoF4 (Cmc21): volume 15.02 Å³/atom (diffraction).", "Measured on BaCoF4 (Cmc21): volume 15.11 Å³/atom (296 K, diffraction)."], "structure": {"cell": {"a": 5.964, "c": 11.25}, "sites": [["Ba", "4a", 0, 0, 0.25], ["Co", "4d", 0, 0.5, 0], ["F", "16l", 0.1672, 0.6672, 0.12]], "relaxed_in": "r²SCAN+U (U = 2.3 eV on Co)", "before_relaxation": {"source": "a calculated one from the Alexandria database", "space_group": "I4/mcm", "cell": {"a": 6.071, "c": 11.308}, "sites": [["Ba", "4a", 0, 0, 0.25], ["Co", "4d", 0, 0.5, 0], ["F", "16l", 0.1648, 0.6648, 0.1205]]}}, "notes_on_the_results": {"notes": ["Another state ties with parallel spins, which are shown by convention.", "The lowest orders that were compared lie within 1 meV per magnetic atom of each other, so in this method the crystal would order only below about 10 K, if at all, unless other pairs of spins couple more strongly.", "Through its 8 F, Ba shares edges with 4 Ba, and corners with 8 Co. Through its 4 F, Co shares corners with 8 Ba.", "Another structure of this formula, a measured one (COD 4103704) in space group Cmc2_1, lies 109 meV per atom below the crystal. That structure has a formation energy of −3.292 eV per atom and 14.9 Å³ per atom, and is listed with 12 atoms in its primitive cell. On its own mesh of k-points, that structure's gap is 4.0 eV in r²SCAN+U (a full calculation may find another magnetic order, and a gap that differs by about 1 eV).", "The magnetic order is undecided, since the lowest states are too close to rank with confidence.", "The gap depends on the order: in r²SCAN+U and on the same k-points, another state, with opposed spins and no net moment, has a gap that is 0.10 eV wider.", "Occupations of the d shells' natural orbitals, out of 1 for each spin, with U = 2.3 eV on Co: Co, majority 1.00 × 4, 0.98 and minority 1.00, 0.98, 0.14, 0.04, 0.03.", "The electrons with a U may settle in several states, and this is the lowest that a search found in this cell.", "The band gap is direct, at Γ. Both edges of the gap belong to the minority spin."]}, "run_times": {"relaxation_and_ground_state": ["The learned potential PET-OMat, first guess at the structure, which DFT may not use (12 atoms): 10 s on 4 vCPUs (AMD EPYC).", "r²SCAN+U single point, 15 runs: from 6 s (12 atoms, 75 k-points, light settings) to 25 s (24 atoms, 32 k-points, spin-polarised, light settings) on 4 vCPUs (AMD EPYC), summing to 3.7 min.", "r²SCAN+U single point, 2 runs (24 atoms, spin-polarised): 15 s (32 k-points, light settings) and 15 s (100 k-points) on 16 vCPUs (AMD EPYC).", "r²SCAN+U search for the lowest filling of the orbitals, 2 runs (12 atoms, 16 k-points, spin-polarised, light settings): 8 to 33 s each on 4 vCPUs (AMD EPYC).", "r²SCAN+U relaxation (12 atoms, 75 k-points, spin-polarised, 5 steps): 12 s on 16 vCPUs (AMD EPYC).", "r²SCAN+U single point with band energies (12 atoms, 200 k-points, bands at 50 k-points, spin-polarised): 16 s on 16 vCPUs (AMD EPYC).", "r²SCAN+U single point with band energies (12 atoms, 200 k-points, bands at 3 k-points, spin-polarised): 23 s on 4 vCPUs (AMD EPYC).", "Together these used 35 vCPU-minutes."]}}